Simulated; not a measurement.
{"formula": "Zr2N", "space_group": "P-3m1", "property": "plasma frequency and Fermi velocity", "method": {"name": "r²SCAN", "program": "The DFT code and BoltzTraP2 26.3.1", "known_error": "In our tests on 28 metals, its plasma frequencies missed the measured ones by 13% in the median and were mostly too high, most of all in the magnets Fe and FeSn, at 1.7 and 2.6 times the measured."}, "notes": ["BoltzTraP2 interpolated the bands from 506 irreducible k-points. The sums over the Fermi surface are at 300 K, without spin–orbit coupling. The plasma frequency is Drude's, unscreened. All electrons are taken to have one mean free path λ, which isn't calculated. Correlations that make electrons heavier are left out.", "These are the figures of the magnetic order that is given, and can change much with that order."], "caution": "The crystal's structure or ground state is in some doubt; see the notes after the results.", "structure": {"cell": {"a": 3.28, "c": 5.266}, "sites": [["Zr", "2d", "1/3", "2/3", 0.2412], ["N", "1a", 0, 0, 0]], "relaxed_in": "r²SCAN", "starting_structure": "a calculated one from the Alexandria database"}, "values": {"plasma_frequency_eV": 3.38, "rms_fermi_velocity_1e5_m_per_s": 3.31, "resistivity_times_mean_free_path_1e-16_ohm_m2": 16.1, "lowest_plasma_frequency_eV": 3.37, "highest_plasma_frequency_eV": 3.38, "resistivity_times_mean_free_path_along_best_axis_1e-16_ohm_m2": 15.1, "resistivity_times_mean_free_path_along_worst_axis_1e-16_ohm_m2": 16.6, "spin_polarisation_of_current_percent": -2}, "ground_state": {"method": "r²SCAN", "program": "dft", "energy_above_hull_meV_per_atom": 38, "magnetic_order": "ferromagnetic", "kind_of_order_is_decided_in_this_method": false}, "notes_on_the_results": {"notes": ["The plasma frequency is 3.37 eV in the ab plane and 3.38 along c, with a root mean square of 3.38.", "The resistivity times λ is 16.6 × 10⁻¹⁶ Ω m² in the ab plane and 15.1 along c, with a harmonic mean of 16.1.", "The mean plasma frequency is 2.36 eV for the majority spin and 2.41 eV for the minority spin, which add in squares. In these sums the two spins have 0.19 and 0.47 states per eV and atom, with root-mean-square velocities of 4.35 and 2.79 × 10⁵ m/s. With one relaxation time, the current's spin polarisation is 2%, in favour of the minority spin.", "The remaining notes are on the crystal's structure and ground state.", "The crystal lies 38 meV per atom above another structure of this formula, one from the Materials Project in space group P4_2/mnm.", "The magnetic order is undecided, since a rougher run with opposed spins, which are slight within the atomic spheres, ended near or below parallel spins and wasn't followed up. DFT often gives a metal weak moments that the real one lacks, so this one's may not be real."]}, "run_times": {"this_property": ["r²SCAN single point with band energies, 3 runs (3 atoms, 5,200 k-points, spin-polarised): from 9 s (bands at 173 k-points) to 11 s (bands at 506 k-points) on 16 vCPUs (AMD EPYC), summing to 30 s.", "BoltzTraP2, band interpolation and Boltzmann transport, 2 runs (3 atoms, 5 bands): 6 s (173 irreducible k-points) and 7 s (506 irreducible k-points) on 4 vCPUs (AMD EPYC).", "Together these used 8.9 vCPU-minutes."]}}